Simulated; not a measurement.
{"formula": "Ca5Bi3", "space_group": "P6_3/mcm", "property": "band gap", "method": {"name": "HSE06, without phonons or spin–orbit coupling", "program": "dft", "known_error": "In our tests HSE06 closed several narrow gaps, of up to 0.3 eV, and an optical one of 0.75 eV. A zero can also be false where the real crystal has a lower symmetry."}, "notes": ["The remaining notes are on the crystal's structure and ground state.", "r²SCAN+rVV10 can give a metal moments that are too large, or that the real one lacks, and can choose the wrong order."], "caution": "The crystal's structure or ground state is in some doubt; see the notes after the results.", "values": {"band_gap_eV": 0.0}, "structure": {"cell": {"a": 9.161, "c": 7.05}, "sites": [["Ca", "4d", "1/3", "2/3", 0], ["Ca", "6g", 0.2498, 0, 0.25], ["Bi", "6g", 0.6105, 0, 0.25]], "relaxed_in": "r²SCAN+rVV10", "starting_structure": "a calculated one from the Materials Cloud three-dimensional crystals database, as copied in the data set Massive Atomic Diversity"}, "ground_state": {"method": "r²SCAN+rVV10", "program": "dft", "energy_above_hull_meV_per_atom": 11, "band_gap_eV": 0.0, "band_gap_with_spin_orbit_eV": 0.0, "magnetic_order": "ferromagnetic"}, "notes_on_the_results": {"notes": ["The valence and conduction bands overlap, by at least 0.40 eV.", "It isn't counted as a half-metal in HSE06: the minority spin has a gap of 0.08 eV, but the Fermi level lies at or beyond its upper edge.", "The remaining notes are on the crystal's structure and ground state.", "The crystal lies 11 meV per atom above another structure of this formula, one from the Materials Project in space group Pnma."]}, "run_times": {"this_property": ["HSE06 single point with band energies (16 atoms, 36 k-points, bands at 4 k-points, spin-polarised): 7.8 min on 16 vCPUs (AMD EPYC)."]}}